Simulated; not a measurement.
{"formula": "Y6SbAs2S3", "space_group": "C2/m", "property": "Mössbauer parameters", "of": {"nucleus": "121Sb"}, "method": {"name": "r²SCAN", "program": "dft", "known_error": "In our tests its isomer shifts missed 16 measured ones by 0.5 mm/s on average, and its quadrupole couplings missed 83 measured ones of various elements, three of them Sb's, by 10% in the median."}, "notes": ["The parameters are for atoms at rest. Velocities are for the γ ray of 37.13 keV. The coupling is eQVzz, for the ground level's tabulated quadrupole moment Q of −543 mb (Stone, IAEA, INDC(NDS)-0833, 2021).", "The isomer shift is against InSb, from the density at the nucleus by a straight line that is fitted to the measured shifts of 16 sites. In our tests that line put InSb itself at +0.47 mm/s, and not at zero. How well it ranks similar crystals hasn't been tested.", "Spin–orbit coupling is left out, which can move the gradients at and beside Sb. In our tests it moved some heavy elements' by next to nothing, and Bi's in Bi₂Se₃ by over half."], "caution": "Some of these results are doubtful; see the notes after them.", "values": {"sites": {"Sb": {"isomer_shift_mm_per_s": 1.64, "quadrupole_coupling_mm_per_s": -0.81, "Vzz_1e21_V_per_m2": 1.84, "asymmetry": 0.63, "Vzz_axis": "at 51° to its shortest bond (to Y)"}}}, "structure": {"cell": {"a": 17.694, "b": 4.07, "c": 8.128, "beta": 102.88}, "sites": [["Y", "4i", 0.1673, 0, 0.5826], ["Y", "4i", 0.1727, 0, 0.0891], ["Y", "4i", 0.4994, 0, 0.732], ["Sb", "2a", 0, 0, 0], ["As", "4i", 0.3327, 0, 0.6658], ["S", "2c", 0, 0, 0.5], ["S", "4i", 0.3344, 0, 0.1674]], "relaxed_in": "r²SCAN", "starting_structure": "a calculated one from the Alexandria database"}, "ground_state": {"method": "r²SCAN", "program": "dft", "energy_above_hull_meV_per_atom": 31, "magnetic_order": "none"}, "notes_on_the_results": {"notes": ["At Sb, a coarser mesh of k-points changes the quadrupole coupling by 0.05 mm/s.", "By Löwdin's projections, Sb's valence shell holds 1.47 s and 3.99 p electrons, of which the p orbital along the axis of Vzz holds 1.34 electrons, and the two across it 1.33 each on average. These counts move charge from anions to cations, so they compare only between sites with like neighbours, and to about 0.03 electron. In our tests an imbalance of under 0.2 electron followed the gradient poorly. In a few test crystals an s electron was worth about −19 mm/s of shift, and a p electron +1."]}, "run_times": {"this_property": ["r²SCAN single point with electric field gradients, 2 runs (12 atoms): 19 s (288 k-points) and 28 s (756 k-points) on 16 vCPUs (AMD EPYC).", "r²SCAN single point (12 atoms, 288 k-points): 15 s on 16 vCPUs (AMD EPYC).", "Together these used 17 vCPU-minutes."]}}